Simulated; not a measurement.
{"formula": "Na2BaMg(PO4)2", "space_group": "P-3m1", "property": "Bader charges", "method": {"name": "r²SCAN, with Bader's analysis of the density", "program": "our DFT code", "known_error": "In our tests on over 100 crystals, our DFT code's and VASP's mean charges of an element differed by 0.01 e in the median, and by about 0.3 e at most, in perchlorates, where our DFT code's match a calculation with all the electrons."}, "notes": ["A Bader charge is not an oxidation state: in a salt it's usually smaller, and in an alloy it also counts how the atoms share the space.", "Our own script averages the atoms' charges, and gives any maximum of the density on a bond between two like atoms of a non-metal or metalloid to those atoms.", "The remaining notes are on the crystal's structure and ground state.", "A measured crystal that otherwise matches it is reported with a distortion to a lower symmetry, which the calculated one lacks.", "The gap in r²SCAN is typically 20 to 30% too narrow, by our tests."], "caution": "The crystal's structure or ground state is in some doubt; see the notes after the results.", "structure": {"cell": {"a": 5.329, "c": 6.941}, "sites": [["Na", "2d", "1/3", "2/3", 0.322], ["Ba", "1a", 0, 0, 0], ["Mg", "1b", 0, 0, 0.5], ["P", "2d", "1/3", "2/3", 0.7593], ["O", "2d", "1/3", "2/3", 0.9793], ["O", "6i", 0.1771, 0.8229, 0.6798]], "relaxed_in": "r²SCAN", "starting_structure": "a calculated one from the Materials Project"}, "values": {"mean_charges_e": {"Na": 0.9, "Ba": 1.65, "Mg": 1.79, "P": 3.87, "O": -1.62}, "mean_basin_volumes_Å3": {"Na": 8.5, "Ba": 22.3, "Mg": 4.5, "P": 2.7, "O": 15.2}}, "ground_state": {"method": "r²SCAN", "program": "our DFT code", "energy_above_hull_meV_per_atom": 5, "magnetic_order": "none"}, "notes_on_the_results": {"notes": ["The remaining notes are on the crystal's structure and ground state.", "The crystal lies 5 meV per atom above another structure of this formula, a measured one (COD 1548211) in space group P-3."]}, "run_times": {"this_property": ["Our DFT code, r²SCAN single point with Bader charges (14 atoms, 288 k-points): 18 s on 4 vCPUs (AMD EPYC)."]}}